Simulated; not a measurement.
{"formula": "BiCdInBr6", "space_group": "P-31c", "property": "electric field gradients and quadrupole couplings", "method": {"name": "r²SCAN+rVV10", "program": "dft", "known_error": "In our tests on 74 crystals, 83 quadrupole couplings of various elements lay typically 10% from the measured ones, and within 25% four times in five, though small ones can be far off."}, "notes": ["The gradients are for atoms at rest. Vzz is the tensor's principal value of largest size. A coupling is the size of eQVzz/h, for the isotope's tabulated quadrupole moment Q (Stone, IAEA, INDC(NDS)-0833, 2021, and for Bi arXiv:2503.19488). The gradients are calculated with harder PAW data than usual, which can change the gradients at elements other than Bi by about a tenth.", "Spin–orbit coupling is left out, which can move the gradients at and beside Bi and In. In our tests it moved some heavy elements' by next to nothing, and Bi's in Bi₂Se₃ by over half.", "The remaining notes are on the crystal's structure and ground state.", "Without spin–orbit coupling, the gap in r²SCAN+rVV10 of a compound of Pb, Bi or Po can be far wider than the real one, as it is in PbTe and Bi₂Te₃.", "With spin–orbit coupling a gap in r²SCAN+rVV10 is usually too narrow, so it needn't be nearer the real one than the gap without."], "values": {"sites": {"Bi": {"Vzz_1e21_V_per_m2": 1.61, "asymmetry": 0.0, "Vzz_axis": "along c", "isotope": "209Bi", "quadrupole_coupling_size_MHz": 16.4, "highest_NQR_line_MHz": 2.73}, "Cd": {"Vzz_1e21_V_per_m2": -0.42, "asymmetry": 0.0}, "In": {"Vzz_1e21_V_per_m2": -0.24, "asymmetry": 0.0, "isotope": "115In", "quadrupole_coupling_size_MHz": 4.5, "highest_NQR_line_MHz": 0.75}, "Br": {"Vzz_1e21_V_per_m2": -20.8, "asymmetry": 0.5, "isotope": "79Br", "quadrupole_coupling_size_MHz": 155, "highest_NQR_line_MHz": 80.8}}}, "structure": {"cell": {"a": 7.234, "c": 13.844}, "sites": [["Bi", "2c", "1/3", "2/3", 0.25], ["Cd", "2d", "2/3", "1/3", 0.25], ["In", "2b", 0, 0, 0], ["Br", "12i", 0.0097, 0.3712, 0.6314]], "relaxed_in": "r²SCAN+rVV10", "starting_structure": "a calculated one from the Alexandria database"}, "ground_state": {"method": "r²SCAN+rVV10", "program": "dft", "energy_above_hull_meV_per_atom": 66, "magnetic_order": "none"}, "notes_on_the_results": {"notes": ["By Löwdin's projections, Bi's p orbital along the axis of Vzz holds 0.66 electrons, and the two across it 0.68 each on average. These counts move charge from anions to cations, so they compare only between sites with like neighbours, and to about 0.03 electron. In our tests an imbalance of under 0.2 electron followed the gradient poorly."]}, "run_times": {"this_property": ["r²SCAN+rVV10 single point with electric field gradients (18 atoms, 75 k-points, 800 eV cutoff): 39 s on 16 vCPUs (Intel Xeon).", "r²SCAN+rVV10 single point (18 atoms, 75 k-points): 14 s on 16 vCPUs (Intel Xeon).", "Together these used 14 vCPU-minutes."]}}